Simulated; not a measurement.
{"formula": "Ca(N2H4)2(BH4)2", "space_group": "C2/m", "property": "electric field gradients and quadrupole couplings", "method": {"name": "r²SCAN+rVV10", "program": "dft", "known_error": "In our tests on 74 crystals, 83 quadrupole couplings of various elements lay typically 10% from the measured ones, and within 25% four times in five, though small ones can be far off."}, "notes": ["The gradients are for atoms at rest. Vzz is the tensor's principal value of largest size. A coupling is the size of eQVzz/h, for the isotope's tabulated quadrupole moment Q (Stone, IAEA, INDC(NDS)-0833, 2021). A site's number counts its element's sites in the structure's order.", "Our tests had no ²H, and no ¹⁴N in a molecule. Where water or a CH₃, NH₃ or NH₄ group turns, a measured coupling is an average, and can be far smaller.", "The remaining notes are on the crystal's structure and ground state.", "The gap in r²SCAN+rVV10 is typically 20 to 30% too narrow, by our tests."], "caution": "Some of these results are doubtful; see the notes after them.", "structure": {"cell": {"a": 9.799, "b": 8.539, "c": 4.561, "beta": 109.42}, "sites": [["Ca", "2a", 0, 0, 0], ["B", "4i", 0.2877, 0, 0.0165], ["N", "8j", 0.0479, 0.2095, 0.4087], ["H", "4i", 0.2923, 0, 0.7516], ["H", "4i", 0.4087, 0, 0.2072], ["H", "8j", 0.0456, 0.3181, 0.3124], ["H", "8j", 0.1493, 0.1949, 0.5643], ["H", "8j", 0.224, 0.118, 0.0556]], "relaxed_in": "r²SCAN+rVV10", "starting_structure": "a calculated one from the Materials Cloud three-dimensional crystals database, as copied in the data set Massive Atomic Diversity"}, "values": {"sites": {"Ca": {"Vzz_1e21_V_per_m2": 1.66, "asymmetry": 0.83, "isotope": "43Ca", "quadrupole_coupling_size_MHz": 1.64, "highest_NQR_line_MHz": 0.324}, "B": {"Vzz_1e21_V_per_m2": -0.3, "asymmetry": 0.95, "Vzz_axis": "at 21° to the line to its nearest atom, an H", "isotope": "11B", "quadrupole_coupling_size_MHz": 0.29, "highest_NQR_line_MHz": 0.165}, "N": {"Vzz_1e21_V_per_m2": -10.3, "asymmetry": 0.81, "isotope": "14N", "quadrupole_coupling_size_MHz": 5.08, "highest_NQR_line_MHz": 4.83}, "H1": {"Vzz_1e21_V_per_m2": 1.79, "asymmetry": 0.02, "isotope": "2H", "quadrupole_coupling_size_MHz": 0.123, "highest_NQR_line_MHz": 0.093}, "H2": {"Vzz_1e21_V_per_m2": 1.91, "asymmetry": 0.06, "isotope": "2H", "quadrupole_coupling_size_MHz": 0.132, "highest_NQR_line_MHz": 0.101}, "H3": {"Vzz_1e21_V_per_m2": 3.28, "asymmetry": 0.14, "isotope": "2H", "quadrupole_coupling_size_MHz": 0.227, "highest_NQR_line_MHz": 0.178}, "H4": {"Vzz_1e21_V_per_m2": 3.39, "asymmetry": 0.16, "isotope": "2H", "quadrupole_coupling_size_MHz": 0.234, "highest_NQR_line_MHz": 0.185}, "H5": {"Vzz_1e21_V_per_m2": 1.73, "asymmetry": 0.12, "isotope": "2H", "quadrupole_coupling_size_MHz": 0.12, "highest_NQR_line_MHz": 0.093}}}, "ground_state": {"method": "r²SCAN+rVV10", "program": "dft", "energy_above_hull_meV_per_atom": 180, "magnetic_order": "none"}, "notes_on_the_results": {"notes": ["By Löwdin's projections, B's p orbital along the axis of Vzz holds 0.98 electrons, and the two across it 0.92 each on average. These counts move charge from anions to cations, so they compare only between sites with like neighbours, and to about 0.03 electron. In our tests an imbalance of under 0.2 electron followed the gradient poorly.", "Where the asymmetry is near 1, Vzz's sign and axis say little."]}, "run_times": {"this_property": ["r²SCAN+rVV10 single point with electric field gradients (23 atoms, 256 k-points): 6 s on 16 vCPUs (AMD EPYC).", "r²SCAN+rVV10 single point (23 atoms, 256 k-points): 8 s on 16 vCPUs (AMD EPYC).", "Together these used 3.7 vCPU-minutes."]}}